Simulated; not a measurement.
{"formula": "In2BP3O12", "space_group": "P6_3/m", "property": "relaxed structure and ground state", "method": {"name": "r²SCAN", "program": "VASP 6.6.1", "in_general": "The crystal is relaxed with density functional theory in VASP, a plane-wave PAW code, using r²SCAN, a meta-GGA functional, with spin. DFT starts from a learned potential's guess (PET-MAD or PET-OMat) where that lies near the starting structure, and from the starting structure too where the guess goes far. A few collinear magnetic orders are tried wherever a moment survives, and the relaxation keeps the starting symmetry unless such an order lowers it. All this is at 0 K, for perfectly ordered crystals, without zero-point energy, spin–orbit coupling, a Hubbard U or long-range dispersion forces. VASP gives the energies, forces and stresses, and our own optimiser moves the atoms and the cell, with the stress corrected for the finite cutoff."}, "values": {"volume_Å3_per_atom": 12.61, "density_g_per_cm3": 3.84, "formation_energy_eV_per_atom": -2.318, "cohesive_energy_eV_per_atom": 5.36, "band_gap_eV": 4.85, "least_direct_gap_eV": 4.85, "magnetic_order": "none"}, "structure": {"cell": {"a": 8.2, "c": 7.798}, "sites": [["In", "4f", "1/3", "2/3", 0.0446], ["B", "2a", 0, 0, 0.25], ["P", "6h", 0.35, 0.0418, 0.25], ["O", "6h", 0.0613, 0.1878, 0.25], ["O", "6h", 0.1242, 0.5129, 0.25], ["O", "12i", 0.1542, 0.7353, 0.5866]], "relaxed_in": "r²SCAN", "starting_structure": "a measured one from the Crystallography Open Database", "before_relaxation": {"space_group": "P6_3/m", "cell": {"a": 8.17, "c": 7.737}, "sites": [["In", "4f", "1/3", "2/3", 0.0442], ["B", "2a", 0, 0, 0.25], ["P", "6h", 0.3506, 0.0417, 0.25], ["O", "6h", 0.0611, 0.188, 0.25], ["O", "6h", 0.1251, 0.5137, 0.25], ["O", "12i", 0.1539, 0.7338, 0.5866]]}}, "measured": ["Measured at an unlisted temperature: a = 8.170 Å and c = 7.737 Å (Zhang et al., Journal of Solid State Chemistry, 2010; COD 1563587). The relaxed volume is 1.5% larger. In the measured cell, the relaxed fractional coordinates put every atom within 0.02 Å of its measured place."], "notes_on_the_results": {"notes": ["Relaxed In₂BP₃O₁₂: space group P6_3/m, 36 atoms in the primitive cell, 12.61 Å³ per atom, 3.84 g/cm³", "Neighbours: In has 6 O (3 at 2.09 and 3 at 2.22 Å) [InO₆ octahedron, angles 74 to 98°]. B has 3 O at 1.36 Å. P has 4 O (2 at 1.51, 1 at 1.54 and 1 at 1.59 Å). O1 has 1 B at 1.36 Å and 1 P at 1.59 Å (B–O–P 134°). O2 has 1 P at 1.54 Å and 2 In at 2.22 Å. O3 has 1 P at 1.51 Å and 1 In at 2.09 Å (P–O–In 141°). The shortest In–In distance is 3.20 Å.", "Formation energy: −2.318 eV per atom, from tetragonal In (space group I4/mmm), α-rhombohedral B (space group R-3m), black P (space group Cmce; measured enthalpies usually start from red P or else from white P, which lies higher) and O₂ molecules.", "Magnetism: no moments survive from a start with parallel spins.", "Band gap (r²SCAN): 4.85 eV, direct, at Γ."]}, "run_times": {"this_calculation": ["The learned potential PET-MAD, first guess at the structure, which DFT may not use (36 atoms): 11 s on 4 vCPUs (AMD EPYC).", "VASP, r²SCAN single point (36 atoms, 3×3×3 k-mesh, spin-polarised, light settings): 20 min on 4 vCPUs (AMD EPYC).", "VASP, r²SCAN single point (36 atoms, 4×4×4 k-mesh): 7.5 min on 16 vCPUs (AMD EPYC).", "The learned potential PET-OMat, finite-difference Hessian to precondition DFT's relaxation (36 atoms): 14 s on 4 vCPUs (AMD EPYC).", "VASP, r²SCAN relaxation (36 atoms, 3×3×3 k-mesh, 3 steps): 10 min on 16 vCPUs (AMD EPYC).", "VASP, r²SCAN single point with band energies (36 atoms, 3×3×3 k-mesh, bands at 51 k-points): 24 min on 16 vCPUs (AMD EPYC).", "Together these used 12 vCPU-hours."]}}